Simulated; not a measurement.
{"formula": "Y2Pd2Sn", "space_group": "C2/c", "property": "Mössbauer parameters", "of": {"nucleus": "119Sn"}, "method": {"name": "r²SCAN", "program": "dft", "known_error": "In our tests its isomer shifts missed 27 measured ones by 0.12 mm/s on average, and its splittings were typically a quarter off, and too large for tin(II)."}, "notes": ["The parameters are for atoms at rest. Velocities are for the γ ray of 23.87 keV. The splitting has the sign of eQVzz, for the excited level's tabulated quadrupole moment Q of −132 mb (Stone, IAEA, INDC(NDS)-0833, 2021).", "The isomer shift is against CaSnO₃ or SnO₂, from the density at the nucleus by a straight line that is fitted to the measured shifts of 27 sites. How well it ranks similar crystals hasn't been tested.", "Spin–orbit coupling is left out, which can move the gradients at and beside Sn. In our tests it moved some heavy elements' by next to nothing, and Bi's in Bi₂Se₃ by over half.", "Where the asymmetry is near 1, the signs and Vzz's axis say little."], "caution": "The crystal's structure or ground state is in some doubt; see the notes after the results.", "structure": {"cell": {"a": 10.071, "b": 5.511, "c": 8.205, "beta": 106.09}, "sites": [["Y", "8f", 0.1521, 0.1606, 0.1509], ["Pd", "8f", 0.1325, 0.3637, 0.496], ["Sn", "4e", 0, 0.6951, 0.25]], "relaxed_in": "r²SCAN", "starting_structure": "a calculated one from the Alexandria database"}, "values": {"sites": {"Sn": {"isomer_shift_mm_per_s": 1.58, "quadrupole_splitting_mm_per_s": 0.12, "Vzz_1e21_V_per_m2": -1.26, "asymmetry": 0.88, "Vzz_axis": "at 43° to its shortest bond (to Pd)"}}}, "ground_state": {"method": "r²SCAN", "program": "dft", "energy_above_hull_meV_per_atom": 23, "magnetic_order": "none"}, "notes_on_the_results": {"notes": ["By Löwdin's projections, Sn's valence shell holds 1.33 s and 3.26 p electrons, of which the p orbital along the axis of Vzz holds 1.10 electrons, and the two across it 1.08 each on average. These counts move charge from anions to cations, so they compare only between sites with like neighbours, and to about 0.03 electron. In our tests an imbalance of under 0.2 electron followed the gradient poorly. In a few test crystals an s electron was worth about +3.6 mm/s of shift, and a p electron −0.4.", "The remaining notes are on the crystal's structure and ground state.", "The crystal lies 23 meV per atom above another structure of this formula, one built by analogy with a form of Ce₂Pd₂Sn, in space group P4/mbm."]}, "run_times": {"this_property": ["r²SCAN single point with electric field gradients, 2 runs (10 atoms): 37 s (1,008 k-points) and 75 s (1,920 k-points) on 16 vCPUs (Intel Xeon).", "r²SCAN single point (10 atoms, 405 k-points): 27 s on 16 vCPUs (Intel Xeon).", "Together these used 37 vCPU-minutes."]}}